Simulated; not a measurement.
{"formula": "AuSn2", "space_group": "Pnnm", "property": "Mössbauer parameters", "of": {"nucleus": "197Au"}, "method": {"name": "r²SCAN", "program": "dft", "known_error": "Those of linear gold(I) were 11 to 38% too small, and those of square-planar gold(III) up to 1.9 mm/s off, most of all where the measured one is near zero."}, "notes": ["Spin–orbit coupling is left out, which can move the gradients at and beside Au and Sn. In our tests it moved some heavy elements' by next to nothing, and Bi's in Bi₂Se₃ by over half.", "The line was fitted to shifts from −1.47 to +2.45 mm/s, so one outside that range may be further off."], "structure": {"cell": {"a": 5.613, "b": 6.979, "c": 3.875}, "sites": [["Au", "2a", 0, 0, 0], ["Sn", "4g", 0.1928, 0.3612, 0]], "relaxed_in": "r²SCAN", "starting_structure": "a calculated one from the Alexandria database"}, "values": {"sites": {"Au": {"isomer_shift_mm_per_s": null, "quadrupole_splitting_mm_per_s": 1.67, "Vzz_1e21_V_per_m2": 14.8, "asymmetry": 0.61, "Vzz_axis": "along c"}}}, "ground_state": {"method": "r²SCAN", "program": "dft", "energy_above_hull_meV_per_atom": 0, "magnetic_order": "none"}, "notes_on_the_results": {"notes": ["The parameters are for atoms at rest. Velocities are for the γ ray of 77.3 keV. The splitting has the sign of eQVzz, for the ground level's tabulated quadrupole moment Q of +547 mb (Stone, IAEA, INDC(NDS)-0833, 2021).", "At Au the isomer shift comes out as +4.02 mm/s.", "By Löwdin's projections in the DFT code, Au's d orbitals hold 9.54 electrons, and dxy + dx²−y² − (dxz + dyz)/2 − dz² is −0.02, with z along the axis of Vzz. These counts move charge from anions to cations, so they compare only between sites with like neighbours, and to about 0.03 electron. A positive imbalance makes Vzz more positive, but uneven p orbitals, which aren't counted, often outweigh it.", "The isomer shift is against a source in Pt, from the density at the nucleus by a straight line that is fitted to the measured shifts of 12 sites. It misses those by nearly a fifth of their range, so the shift isn't given as a value."]}, "run_times": {"this_property": ["r²SCAN single point with electric field gradients (6 atoms, 2,640 k-points): 64 s on 4 vCPUs (Intel Xeon).", "r²SCAN single point with electric field gradients on a coarser k-mesh as a check (6 atoms, 1,260 k-points): 57 s on 4 vCPUs (Intel Xeon).", "r²SCAN single point (6 atoms, 576 k-points): 19 s on 4 vCPUs (AMD EPYC).", "Together these used 9.3 vCPU-minutes."]}}